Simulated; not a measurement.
{"material": "La₀.₅Bi₀.₅YO₃/LaInO₃ on LaInO₃(001)", "family": "junctions of perovskite oxides", "design": {"substrate": "LaInO3", "face": "001", "first": "La0.5Bi0.5YO3", "second": "LaInO3"}, "junction": "La₀.₅Bi₀.₅YO₃/LaInO₃ on LaInO₃(001)", "structure": "perovskite", "substrate": "LaInO₃", "face": "(001)", "method": {"program": "dft", "version": "0.2.0 for most permittivities and relaxations of superlattices", "settings": "PAW at 520 eV. Each layer is relaxed in r²SCAN as a strained bulk crystal. Its band edges are those of a dielectric-dependent hybrid, which is PBE0 with its share of exact exchange set once to the inverse of the layer's electronic permittivity in r²SCAN. r²SCAN adds the shifts from a finer k-mesh and from spin–orbit coupling. The potentials at the atoms of an r²SCAN superlattice line up the two layers, whose middles are held while the interfaces relax, and the barriers are the mean of its two interfaces'."}, "check_against_measurements": {"summary": "The barrier for holes was compared with five measured junctions (Schafranek et al., 2011; Treske et al., 2015; Baniecki et al., 2017; Kim et al., 2019; Hoffmann et al., 2026), which are too few for a verdict. Two of the five are photoemission values that their authors think 0.3 and 0.4 eV too small, and two more junctions were left out since laboratories disagree. Its mean error was 0.58 eV in a value, more than the measured values' mean size of 0.34 eV, and 0.43 eV in a change between two junctions, which beats predicting no change (0.73 eV) only through one of the five. Two barriers calculated as 1.1 eV were measured as 0.16 and 0.30 eV, and one calculated as −0.54 eV as 0.15 eV. HSE06, which hadn't been chosen beforehand, did better on the same five, with 0.37 eV in a value and 0.16 eV in a change. The barrier for electrons did worse than predicting no change, with a mean error of 1.2 eV on six junctions, whose values were derived from valence offsets and gaps, or from tunnelling fits that their authors call underestimates (Kim et al., 2017 and 2019; Cho et al., 2021). Alloys and the gaps are unchecked.", "properties": {"barrier for holes": {"bar": "missed, with too few cases, an error in a change of 0.43 eV, against a bar of 0.35 and 0.73 for predicting no change, and an error in a value of 0.58 eV, against a bar of 0.17", "least_change_taken_as_resolved": "0.75 eV"}}, "failed": {"barrier for electrons": "an error in a change of 0.83 eV, against a bar of 0.13 and 0.27 for predicting no change"}}, "warnings": "An alloy is one small ordered cell, the interfaces are undoped, and the atoms don't vibrate. Whether a layer could be grown, or would relax its strain, separate or take another structure, is untested. Each bulk layer keeps a centre of inversion, so a ferroelectric is calculated unpolarised. The superlattice's free planes can polarise. In five junctions with a titanate, barring their moves in the plane changed the r²SCAN line-up by up to 0.05 eV. Relaxed in the DFT code's r²SCAN, eleven alloys' lattice constants lay from 0.1% below to 0.8% above the interpolated ones, so an alloy's strains can be out by that much. Two B cations in equal amounts are in rock-salt order, whose gap may be far from a random alloy's. The layers share an AO plane at one interface and a BO₂ plane at the other, and the barriers are the mean of the two. Those planes leave no charge even where the cations' valences differ, so any electron gas is left out.", "definitions": "The barrier for electrons is the second layer's conduction edge less the first's, and that for holes is the first's valence edge less the second's. Of the four methods, the last is the result, and the only one that the check against measurements speaks of. The substrate only sets the lattice in the plane. Strain is positive under tension, against a lattice that in an alloy is interpolated linearly between calculated ones.", "barriers_from_the_first_layer_into_the_second_eV": {"r²SCAN": {"electrons": -0.544, "holes": 0.458}, "HSE06": {"electrons": -0.594, "holes": 0.631}, "dielectric-dependent hybrid": {"electrons": -0.587, "holes": 0.674}, "that hybrid with spin–orbit coupling": {"electrons": 0.085, "holes": 0.668}}, "calculated_alignment": "between straddling and staggered, as one barrier is under 0.1 eV", "layers": [{"material": "La₀.₅Bi₀.₅YO₃", "is_an_ordered_model_of_an_alloy": true, "strains_along_the_cell_vectors_in_the_plane_percent": [-2.46, -2.46], "principal_strains_in_the_plane_percent": [-2.46, -2.46], "strain_along_the_growth_percent": 2.77, "mean_bonds_A": {"Y–O": 2.256}, "mean_B_O_B_angles_degrees": {"in the plane": 136.4, "across the plane": 139.2}, "electronic_permittivity_r2scan": 4.77, "share_of_exact_exchange": 0.21, "orbitals_of_the_edges_r2scan": {"valence": {"O 2p": 0.819, "La 4f": 0.009, "Bi 6s": 0.153, "Bi 6p": 0.007}, "conduction": {"O 2s": 0.083, "O 2p": 0.167, "Y 5s": 0.027, "Y 4d": 0.168, "La 5d": 0.037, "La 4f": 0.037, "Bi 6p": 0.471}}, "gap_eV": {"r²SCAN": 3.569, "HSE06": 4.261, "dielectric-dependent hybrid": 4.693, "that hybrid with spin–orbit coupling": 4.027}, "structure_before_relaxing_A": {"symbols": ["O", "O", "O", "O", "O", "O", "O", "O", "O", "O", "O", "O", "Y", "Y", "Y", "Y", "La", "Bi", "La", "Bi"], "cell": [[5.839, 0.0, 0.0], [0.0, 5.839, 0.0], [0.0, 0.0, 8.59223]], "positions": [[1.313775, 1.605725, -0.214818], [4.233275, 1.313775, 0.214818], [1.605725, 4.525225, -0.214818], [4.525225, 4.233275, 0.214818], [0.291933, 0.0, 2.148058], [2.627567, 2.9195, 2.148058], [1.313775, 1.605725, 4.510933], [4.233275, 1.313775, 4.081297], [1.605725, 4.525225, 4.510933], [4.525225, 4.233275, 4.081297], [-0.291933, 0.0, 6.444173], [3.211433, 2.9195, 6.444173], [0.0, 0.0, 0.0], [2.9195, 2.9195, 0.0], [0.0, 0.0, 4.296115], [2.9195, 2.9195, 4.296115], [2.9195, 0.0, 2.148058], [0.0, 2.9195, 2.148058], [2.9195, 0.0, 6.444173], [0.0, 2.9195, 6.444173]]}, "structure_after_relaxing_A": {"symbols": ["O", "O", "O", "O", "O", "O", "O", "O", "O", "O", "O", "O", "Y", "Y", "Y", "Y", "La", "Bi", "La", "Bi"], "cell": [[5.839, 0.0, 0.0], [0.0, 5.839, 0.0], [0.0, 0.0, 8.699839]], "positions": [[1.088747, 1.829946, 8.003778], [3.936818, 1.041546, 0.486567], [1.902182, 4.797454, 8.213271], [4.750253, 4.009054, 0.696061], [0.712133, 0.251553, 2.17496], [2.103482, 3.200193, 2.17496], [1.088747, 1.829946, 5.04598], [3.936818, 1.041546, 3.863352], [1.902182, 4.797454, 4.836487], [4.750253, 4.009054, 3.653858], [5.126867, -0.251553, 6.524879], [3.735518, 2.638807, 6.524879], [0.0, 0.0, -0.0], [2.9195, 2.9195, -0.0], [0.0, 0.0, 4.349919], [2.9195, 2.9195, 4.349919], [2.975709, -0.251537, 2.17496], [-0.086913, 2.740595, 2.17496], [2.863291, 0.251537, 6.524879], [0.086913, 3.098405, 6.524879]]}}, {"material": "LaInO₃", "is_an_ordered_model_of_an_alloy": false, "strains_along_the_cell_vectors_in_the_plane_percent": [0.0, 0.0], "principal_strains_in_the_plane_percent": [-0.0, -0.0], "strain_along_the_growth_percent": -0.03, "mean_bonds_A": {"In–O": 2.169}, "mean_B_O_B_angles_degrees": {"in the plane": 145.2, "across the plane": 142.3}, "electronic_permittivity_r2scan": 4.48, "share_of_exact_exchange": 0.223, "orbitals_of_the_edges_r2scan": {"valence": {"O 2p": 0.937, "In 4d": 0.052, "La 4f": 0.008}, "conduction": {"O 2s": 0.246, "O 2p": 0.161, "In 5s": 0.34, "La 5s": 0.021, "La 6s": 0.221, "La 4f": 0.008}}, "gap_eV": {"r²SCAN": 3.483, "HSE06": 4.299, "dielectric-dependent hybrid": 4.78, "that hybrid with spin–orbit coupling": 4.78}, "structure_before_relaxing_A": {"symbols": ["O", "O", "O", "O", "O", "O", "O", "O", "O", "O", "O", "O", "In", "In", "In", "In", "La", "La", "La", "La"], "cell": [[5.839, 0.0, 0.0], [0.0, 5.839, 0.0], [0.0, 0.0, 8.257]], "positions": [[1.313775, 1.605725, -0.20644], [4.233275, 1.313775, 0.20644], [1.605725, 4.525225, -0.20644], [4.525225, 4.233275, 0.20644], [0.291929, 0.0, 2.06425], [2.627571, 2.9195, 2.06425], [1.313775, 1.605725, 4.33494], [4.233275, 1.313775, 3.92206], [1.605725, 4.525225, 4.33494], [4.525225, 4.233275, 3.92206], [-0.291929, 0.0, 6.19275], [3.211429, 2.9195, 6.19275], [0.0, 0.0, 0.0], [2.9195, 2.9195, 0.0], [0.0, 0.0, 4.1285], [2.9195, 2.9195, 4.1285], [2.9195, 0.0, 2.06425], [0.0, 2.9195, 2.06425], [2.9195, 0.0, 6.19275], [0.0, 2.9195, 6.19275]]}, "structure_after_relaxing_A": {"symbols": ["O", "O", "O", "O", "O", "O", "O", "O", "O", "O", "O", "O", "In", "In", "In", "In", "La", "La", "La", "La"], "cell": [[5.839, 0.0, 0.0], [0.0, 5.839, 0.0], [0.0, 0.0, 8.254455]], "positions": [[1.163292, 1.755191, 7.760958], [4.082792, 1.164309, 0.493497], [1.756208, 4.674691, 7.760958], [4.675708, 4.083809, 0.493497], [0.657483, 0.253598, 2.063614], [2.262017, 3.173098, 2.063614], [1.163292, 1.755191, 4.620725], [4.082792, 1.164309, 3.63373], [1.756208, 4.674691, 4.620725], [4.675708, 4.083809, 3.63373], [5.181517, -0.253598, 6.190842], [3.576983, 2.665902, 6.190842], [0.0, 0.0, 0.0], [2.9195, 2.9195, 0.0], [0.0, 0.0, 4.127228], [2.9195, 2.9195, 4.127228], [2.993059, -0.274889, 2.063614], [-0.073559, 2.644611, 2.063614], [2.845941, 0.274889, 6.190842], [0.073559, 3.194389, 6.190842]]}}], "superlattice": {"thicknesses_A": {"La₀.₅Bi₀.₅YO₃": 23.9, "LaInO₃": 26.8}, "atoms_held": [1, 3, 6, 8, 11, 14, 17, 20, 23, 26, 29, 31, 34, 36, 39, 42, 45, 48, 51, 53, 56, 59, 63, 66, 70, 73, 76, 79, 82, 85, 89, 92, 95, 98, 102, 105, 108, 111, 115, 118], "structure_before_relaxing_A": {"symbols": ["O", "O", "O", "O", "O", "O", "O", "O", "O", "O", "O", "O", "O", "O", "O", "O", "O", "O", "O", "O", "O", "O", "O", "O", "O", "O", "O", "O", "O", "O", "O", "O", "O", "Y", "Y", "Y", "Y", "Y", "Y", "Y", "Y", "Y", "Y", "Y", "La", "La", "La", "Bi", "Bi", "Bi", "La", "La", "Bi", "Bi", "Bi", "O", "O", "O", "O", "O", "O", "O", "O", "O", "O", "O", "O", "O", "O", "O", "O", "O", "O", "O", "O", "O", "O", "O", "O", "O", "O", "O", "O", "O", "O", "O", "O", "O", "O", "O", "O", "O", "O", "O", "In", "In", "In", "In", "In", "In", "In", "In", "In", "In", "In", "In", "In", "La", "La", "La", "La", "La", "La", "La", "La", "La", "La", "La", "La", "La"], "cell": [[5.839, 0.0, 0.0], [0.0, 5.839, 0.0], [0.0, 0.0, 50.751536]], "positions": [[1.088747, 1.829946, 50.055475], [1.088747, 1.829946, 8.003778], [1.088747, 1.829946, 16.703617], [3.936818, 1.041546, 9.186406], [3.936818, 1.041546, 17.886245], [1.902182, 4.797454, 50.264968], [1.902182, 4.797454, 8.213271], [1.902182, 4.797454, 16.91311], [4.750253, 4.009054, 9.3959], [4.750253, 4.009054, 18.095739], [0.712133, 0.251553, 2.17496], [0.712133, 0.251553, 10.874799], [0.712133, 0.251553, 19.574638], [2.103482, 3.200193, 2.17496], [2.103482, 3.200193, 10.874799], [2.103482, 3.200193, 19.574638], [1.088747, 1.829946, 5.04598], [1.088747, 1.829946, 13.745819], [1.088747, 1.829946, 22.445658], [3.936818, 1.041546, 3.863352], [3.936818, 1.041546, 12.563191], [3.936818, 1.041546, 21.26303], [1.902182, 4.797454, 4.836487], [1.902182, 4.797454, 13.536326], [1.902182, 4.797454, 22.236165], [4.750253, 4.009054, 3.653858], [4.750253, 4.009054, 12.353697], [4.750253, 4.009054, 21.053536], [5.126867, 5.587447, 6.524879], [5.126867, 5.587447, 15.224718], [3.735518, 2.638807, 6.524879], [3.735518, 2.638807, 15.224718], [3.735518, 2.638807, 23.924557], [0.0, 0.0, 0.0], [0.0, 0.0, 8.699839], [0.0, 0.0, 17.399678], [2.9195, 2.9195, 8.699839], [2.9195, 2.9195, 17.399678], [0.0, 0.0, 4.349919], [0.0, 0.0, 13.049758], [0.0, 0.0, 21.749597], [2.9195, 2.9195, 4.349919], [2.9195, 2.9195, 13.049758], [2.9195, 2.9195, 21.749597], [2.975709, 5.587463, 2.17496], [2.975709, 5.587463, 10.874799], [2.975709, 5.587463, 19.574638], [5.752087, 2.740595, 2.17496], [5.752087, 2.740595, 10.874799], [5.752087, 2.740595, 19.574638], [2.863291, 0.251537, 6.524879], [2.863291, 0.251537, 15.224718], [0.086913, 3.098405, 6.524879], [0.086913, 3.098405, 15.224718], [0.086913, 3.098405, 23.924557], [1.163292, 1.755191, 25.494674], [1.163292, 1.755191, 33.749129], [1.163292, 1.755191, 42.003584], [4.082792, 1.164309, 26.481668], [4.082792, 1.164309, 34.736123], [4.082792, 1.164309, 42.990578], [4.082792, 1.164309, 0.493497], [1.756208, 4.674691, 25.494674], [1.756208, 4.674691, 33.749129], [1.756208, 4.674691, 42.003584], [4.675708, 4.083809, 26.481668], [4.675708, 4.083809, 34.736123], [4.675708, 4.083809, 42.990578], [4.675708, 4.083809, 0.493497], [0.657483, 0.253598, 28.051785], [0.657483, 0.253598, 36.30624], [0.657483, 0.253598, 44.560695], [2.262017, 3.173098, 28.051785], [2.262017, 3.173098, 36.30624], [2.262017, 3.173098, 44.560695], [1.163292, 1.755191, 30.608896], [1.163292, 1.755191, 38.863351], [1.163292, 1.755191, 47.117806], [4.082792, 1.164309, 29.621901], [4.082792, 1.164309, 37.876356], [4.082792, 1.164309, 46.130811], [1.756208, 4.674691, 30.608896], [1.756208, 4.674691, 38.863351], [1.756208, 4.674691, 47.117806], [4.675708, 4.083809, 29.621901], [4.675708, 4.083809, 37.876356], [4.675708, 4.083809, 46.130811], [5.181517, 5.585402, 23.924558], [5.181517, 5.585402, 32.179013], [5.181517, 5.585402, 40.433468], [5.181517, 5.585402, 48.687923], [3.576983, 2.665902, 32.179013], [3.576983, 2.665902, 40.433468], [3.576983, 2.665902, 48.687923], [0.0, 0.0, 25.988171], [0.0, 0.0, 34.242626], [0.0, 0.0, 42.497081], [2.9195, 2.9195, 25.988171], [2.9195, 2.9195, 34.242626], [2.9195, 2.9195, 42.497081], [2.9195, 2.9195, -0.0], [0.0, 0.0, 30.115399], [0.0, 0.0, 38.369854], [0.0, 0.0, 46.624309], [2.9195, 2.9195, 30.115399], [2.9195, 2.9195, 38.369854], [2.9195, 2.9195, 46.624309], [2.993059, 5.564111, 28.051785], [2.993059, 5.564111, 36.30624], [2.993059, 5.564111, 44.560695], [5.765441, 2.644611, 28.051785], [5.765441, 2.644611, 36.30624], [5.765441, 2.644611, 44.560695], [2.845941, 0.274889, 23.924558], [2.845941, 0.274889, 32.179013], [2.845941, 0.274889, 40.433468], [2.845941, 0.274889, 48.687923], [0.073559, 3.194389, 32.179013], [0.073559, 3.194389, 40.433468], [0.073559, 3.194389, 48.687923]]}, "structure_after_relaxing_A": {"symbols": ["O", "O", "O", "O", "O", "O", "O", "O", "O", "O", "O", "O", "O", "O", "O", "O", "O", "O", "O", "O", "O", "O", "O", "O", "O", "O", "O", "O", "O", "O", "O", "O", "O", "Y", "Y", "Y", "Y", "Y", "Y", "Y", "Y", "Y", "Y", "Y", "La", "La", "La", "Bi", "Bi", "Bi", "La", "La", "Bi", "Bi", "Bi", "O", "O", "O", "O", "O", "O", "O", "O", "O", "O", "O", "O", "O", "O", "O", "O", "O", "O", "O", "O", "O", "O", "O", "O", "O", "O", "O", "O", "O", "O", "O", "O", "O", "O", "O", "O", "O", "O", "O", "In", "In", "In", "In", "In", "In", "In", "In", "In", "In", "In", "In", "In", "La", "La", "La", "La", "La", "La", "La", "La", "La", "La", "La", "La", "La"], "cell": [[5.839, 0.0, 0.0], [0.0, 5.839, 0.0], [0.0, 0.0, 50.751536]], "positions": [[1.185736, 1.796725, 50.184878], [1.088747, 1.829946, 8.003778], [1.093939, 1.833216, 16.700372], [3.936818, 1.041546, 9.186406], [3.952765, 1.060249, 17.901113], [1.812998, 4.694663, 50.291234], [1.902182, 4.797454, 8.213271], [1.905813, 4.803847, 16.913556], [4.750253, 4.009054, 9.3959], [4.743574, 4.026025, 18.105338], [0.701441, 0.241701, 2.22175], [0.712133, 0.251553, 10.874799], [0.731878, 0.271961, 19.573652], [2.100255, 3.214951, 2.168452], [2.103482, 3.200193, 10.874799], [2.096999, 3.213001, 19.580035], [1.085647, 1.824294, 5.052732], [1.088747, 1.829946, 13.745819], [1.106287, 1.845149, 22.506413], [3.913095, 1.027612, 3.860643], [3.936818, 1.041546, 12.563191], [3.975485, 1.081026, 21.256536], [1.881366, 4.782056, 4.849038], [1.902182, 4.797454, 13.536326], [1.955369, 4.849711, 22.213548], [4.732788, 4.015649, 3.61131], [4.750253, 4.009054, 12.353697], [4.752389, 4.035364, 21.061243], [5.115513, 5.58374, 6.530719], [5.126867, 5.587447, 15.224718], [3.736083, 2.637217, 6.518566], [3.735518, 2.638807, 15.224718], [3.692739, 2.648887, 23.920689], [0.015033, 0.061657, 0.086779], [0.0, 0.0, 8.699839], [0.007432, 0.007718, 17.403622], [2.9195, 2.9195, 8.699839], [2.916103, 2.925592, 17.406282], [-0.016686, 0.002271, 4.36421], [0.0, 0.0, 13.049758], [0.033465, 0.018728, 21.739274], [2.912324, 2.915728, 4.342151], [2.9195, 2.9195, 13.049758], [2.907849, 2.932929, 21.74864], [2.962691, 5.586967, 2.162463], [2.975709, 5.587463, 10.874799], [2.99564, 5.597842, 19.588089], [5.739644, 2.773161, 2.123095], [5.752087, 2.740595, 10.874799], [5.736671, 2.752965, 19.582965], [2.853779, 0.252272, 6.523232], [2.863291, 0.251537, 15.224718], [0.08989, 3.098845, 6.527775], [0.086913, 3.098405, 15.224718], [0.067949, 3.088546, 24.009439], [1.087331, 1.804758, 25.508912], [1.163292, 1.755191, 33.749129], [1.163721, 1.760149, 42.00838], [4.054778, 1.149449, 26.472636], [4.082792, 1.164309, 34.736123], [4.083807, 1.163743, 42.987074], [3.925678, 1.113651, 0.479897], [1.828851, 4.724375, 25.565487], [1.756208, 4.674691, 33.749129], [1.759968, 4.676351, 42.002544], [4.664117, 4.079646, 26.527419], [4.675708, 4.083809, 34.736123], [4.684808, 4.082768, 42.983146], [4.696087, 4.020744, 0.624809], [0.639815, 0.24258, 28.0311], [0.657483, 0.253598, 36.30624], [0.663602, 0.254309, 44.556883], [2.259048, 3.142404, 28.051394], [2.262017, 3.173098, 36.30624], [2.277178, 3.182701, 44.56238], [1.155973, 1.745543, 30.601531], [1.163292, 1.755191, 38.863351], [1.181119, 1.763953, 47.089363], [4.079135, 1.150172, 29.625153], [4.082792, 1.164309, 37.876356], [4.09538, 1.174405, 46.133289], [1.757824, 4.668971, 30.597292], [1.756208, 4.674691, 38.863351], [1.766392, 4.683451, 47.120773], [4.679138, 4.06406, 29.640328], [4.675708, 4.083809, 37.876356], [4.696861, 4.087347, 46.122181], [5.175585, 5.614752, 23.899424], [5.18172, 5.580311, 32.179367], [5.181517, 5.585402, 40.433468], [5.191199, 5.586824, 48.693224], [3.572731, 2.658783, 32.179709], [3.576983, 2.665902, 40.433468], [3.613905, 2.693194, 48.701599], [-0.022684, -0.043478, 25.961267], [0.0, 0.0, 34.242626], [0.003024, 0.001031, 42.495298], [2.933431, 2.919477, 25.992576], [2.9195, 2.9195, 34.242626], [2.925338, 2.92302, 42.49737], [2.893567, 2.929746, 0.039906], [-0.004474, -0.013844, 30.110986], [0.0, 0.0, 38.369854], [0.007276, 0.009511, 46.623656], [2.91685, 2.906592, 30.116305], [2.9195, 2.9195, 38.369854], [2.943211, 2.934789, 46.630153], [2.978474, 5.546087, 28.054115], [2.993059, 5.564111, 36.30624], [2.998966, 5.572264, 44.562604], [5.76171, 2.619099, 28.066798], [5.765441, 2.644611, 36.30624], [5.783302, 2.647943, 44.550791], [2.881278, 0.252842, 23.938678], [2.845944, 0.268303, 32.177702], [2.845941, 0.274889, 40.433468], [2.865997, 0.305617, 48.693949], [0.068517, 3.188619, 32.177426], [0.073559, 3.194389, 40.433468], [0.097569, 3.213582, 48.634035]]}}, "run_times": ["r²SCAN relaxation of a strained layer in the DFT code, 4 runs (20 atoms): 38 to 165 s each on 16 vCPUs (AMD EPYC, Intel Xeon).", "r²SCAN bands and permittivity of a strained layer in the DFT code, 2 runs (20 atoms): 61 to 204 s each on 16 vCPUs (AMD EPYC, Intel Xeon).", "r²SCAN, HSE06, dielectric-dependent hybrid and spin–orbit levels of a strained layer in the DFT code, 2 runs (20 atoms): 256 to 1,539 s each on 16 vCPUs (AMD EPYC, Intel Xeon).", "r²SCAN relaxation of the superlattice (120 atoms): 256 s on 16 vCPUs (Intel Xeon)."]}